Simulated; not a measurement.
{"formula": "Sr2ScGaS5", "space_group": "Cmc2_1", "property": "point defect", "of": {"defect": "Fe on Sc's site"}, "method": {"name": "r²SCAN supercell at one k-point, searched from several starting structures in PBEsol, corrected for its size, and set against HSE06's band edges", "program": "VASP 6.6.1, with our DFT code for the band edges and the permittivity, and pydefect 0.10.1 for the correction", "known_error": "Twenty-nine levels of Ti to Cu, nearly all in tetrahedral semiconductors, were 0.2 eV from measured ones on average, but both in gaps of over 3.5 eV were 0.8 too high; formation energies were 0.5 eV off for Schottky and Frenkel pairs, nearly all in halides, and a like calculation of neutral oxygen vacancies was 0.8 eV off."}, "notes": ["Charges from +3 to −3 were calculated, in a supercell of 54 atoms whose images lie 10.5 Å apart. There, at one mean-value k-point, away from Γ, VASP relaxed 36 defect structures with PBEsol, and then, with r²SCAN, the best at each charge that the defect held. A relaxation stops, often at its first step in the second functional, once it is predicted to gain under 4 meV more in the first or 8 meV in the second, and that gain is counted. One that runs out of steps may have up to 50 meV left. The size correction (after Kumagai and Oba) uses a static permittivity of 12.9 to 14.4 by axis.", "Only the nearest neighbours are listed, so longer bonds may be left out.", "The remaining notes are on the crystal's structure and ground state.", "The gap in r²SCAN is typically 20 to 30% too narrow, by our tests."], "caution": "Some of these results are doubtful; see the notes after them.", "values": {"stable_charges": null, "transition_levels": null, "formation_energy_with_fermi_level_at_valence_band_top_eV": null, "formation_energy_with_fermi_level_in_mid_gap_eV": null}, "structure": {"cell": {"a": 3.861, "b": 17.436, "c": 12.265}, "sites": [["Sr", "4a", 0, 0.1177, 0], ["Sr", "4a", 0, 0.1299, 0.3634], ["Sc", "4a", 0, 0.2101, 0.6566], ["Ga", "4a", 0, 0.4404, 0.2476], ["S", "4a", 0, 0.0502, 0.6421], ["S", "4a", 0, 0.2919, 0.0191], ["S", "4a", 0, 0.3131, 0.3046], ["S", "4a", 0, 0.3509, 0.678], ["S", "4a", 0, 0.4989, 0.9062]], "relaxed_in": "r²SCAN", "starting_structure": "a calculated one from the Alexandria database"}, "ground_state": {"method": "r²SCAN", "program": "our DFT code", "energy_above_hull_meV_per_atom": 13, "magnetic_order": "none"}, "notes_on_the_results": {"notes": ["The band edges are HSE06's, by our DFT code, 2.9 eV apart. Aligned by the mean electrostatic potential, HSE06's valence-band top lies 0.39 eV below r²SCAN's, and its conduction-band bottom 0.26 eV above r²SCAN's, whose gap is 2.29 eV with the supercell's settings. Unless it is said below, a deep level stays put while those edges move, so its depth changes by that edge's shift.", "The defect's levels aren't settled, since at a charge of −2 a run didn't finish or didn't settle.", "The study goes on without counting those runs of the defect, so none of the numbers below is settled. That leaves no calculated state at a charge of −2, though one there may be stable. It may lie far lower, so any formation energy below may be far too high, and any charge beyond those that were calculated is a guess. As the Fermi level rises through the gap, the defect's charge goes from +2 to +1, then 0, then −1. (+2/+1) lies 0.11 eV above the valence-band top and 2.82 eV below the conduction-band bottom. (+1/0) lies 0.46 eV above the valence-band top and 2.47 eV below the conduction-band bottom. (0/−1) lies 1.78 eV above the valence-band top and 1.15 eV below the conduction-band bottom.", "At a charge of −1, with four unpaired electrons and 93% of the atoms' spin on one Fe, it has 4 S at 2.35 to 2.60 Å, where Sc had 6 S at 2.47 to 2.79 Å (of which 2 S are now 3.02 to 3.12 Å away), and lies 0.3 Å off the site. At a charge of 0, with five unpaired electrons and 85% of the atoms' spin on one Fe, it has 5 S at 2.26 to 2.67 Å, where Sc had 6 S at 2.47 to 2.79 Å (of which 1 S is now 3.17 Å away), and lies 0.3 Å off the site. At a charge of +1, with four unpaired electrons and 89% of the atoms' spin on one Fe, it has 5 S at 2.26 to 2.49 Å, where Sc had 6 S at 2.47 to 2.79 Å (of which 1 S is now 3.28 Å away), and lies 0.3 Å off the site. At a charge of +2, with three unpaired electrons and 87% of the atoms' spin on one Fe, it has 6 S at 2.23 to 2.54 Å, where Sc had 6 S at 2.47 to 2.79 Å.", "Formation energy, not settled: 0.67 eV with the Fermi level in mid-gap (0.09 eV at the valence-band top and −0.48 eV at the conduction-band bottom), under the conditions of growth that favour the defect most, with chemical potentials, counted from the elements at 0 K, of −0.39 eV for Fe and −4.56 eV for Sc, in equilibrium with solid SrSc₂S₄ from the Materials Project and solid SrFe₂S₄ from the Materials Project. Where the energy is below zero, the defect would form until it had moved the Fermi level. These energies put the crystal 13 meV per atom above its competing phases of other formulas, which is within the functional's error, so it is taken as level with them, which narrows the chemical potentials' range or fixes them.", "At a charge of −1 the defect can capture a hole from the valence-band top, which frees 1.78 eV. Its luminescence isn't settled, since its levels aren't, so these numbers are only for information. The atoms then move, by 4.9 amu^½ Å in mass-weighted distance, and give 0.53 eV to phonons, so the emission peaks at 1.25 eV. Of that relaxation, 0.20 eV is the correction for the cell's size, mostly for the ions' polarisation beyond it. The motion and its forces are only those within the cell. By the forces that set off that motion, the phonons' mean energy is 28 meV, and so the Huang–Rhys factor is 19. That makes the band 0.29 eV wide at half its height in the cold, and 0.41 eV at 300 K. The two states' parabolas cross 0.74 eV up, which is the classical barrier to capture without light. Any error in HSE06's gap passes into these energies.", "Where Fe has a partly filled d or f shell, its levels are less sure, since r²SCAN misplaces such a shell. That near the valence-band top, and at so high a charge, (+2/+1) may not lie in the gap at all, given the error of the correction for the cell's size."]}, "run_times": {"this_property": ["Our DFT code, r²SCAN single point (18 atoms, 24 k-points): 8 s on 4 vCPUs (AMD EPYC).", "Our DFT code, HSE06 single point (18 atoms, 24 k-points): 2.7 min on 16 vCPUs (Intel Xeon).", "Our DFT code, r²SCAN single point with band energies (18 atoms, 81 k-points, bands at 4 k-points): 87 s on 4 vCPUs (Intel Xeon).", "Our DFT code, r²SCAN DFPT Γ-point phonons, permittivity and Born charges with their ground state (18 atoms, 40 k-points, further k-points of its own for the field's response): 88 s on 16 vCPUs (AMD EPYC).", "pydefect, finite-size charge corrections, 36 runs: 2 to 3 s each on 4 vCPUs, summing to 84 s.", "Its runs, timed or not, include those on the perfect crystal, and any on an element, but not those behind its hull of competing phases."]}}